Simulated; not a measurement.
{"formula": "SrSm2Al2O7", "space_group": "I4/mmm", "property": "band gap under pressure", "method": {"name": "r²SCAN, from cells of slightly less and more volume with the shape and atoms relaxed, at 0 K", "program": "our DFT code", "known_error": "In our tests of r²SCAN on nine mostly stiff crystals without moments, the gap's dE/d ln V was on average 1.0 eV from the measured one and its dE/dP 7 meV per GPa, though a soft crystal's error per GPa can be many times that; none of those tests used our PAW files with 4f in the core."}, "notes": ["With 4f held in the core, the band edges are those of the other electrons, and the real crystal may have a 4f level between them.", "The remaining notes are on the crystal's structure and ground state.", "Sm is calculated as trivalent, with its 4f electrons held in the core, so their moment and levels are left out. Its PAW file is pslibrary's, regenerated with an added f projector that was set by agreement with VASP.", "Sm's empty 4f level may really lie below the conduction band, and narrow the gap.", "The gap in r²SCAN is usually too narrow, unless a real 4f level lies inside it."], "values": {"gap_slope_with_pressure_meV_per_GPa": -6.9, "gap_slope_with_log_volume_eV": 1.3, "least_direct_gap_slope_with_log_volume_eV": 1.41, "hydrostatic_bulk_modulus_GPa": 189}, "measured": ["Measured: bulk modulus 159.8 GPa (polycrystal, sound velocity)."], "structure": {"cell": {"a": 3.71, "c": 19.926}, "sites": [["Sr", "2a", 0, 0, 0], ["Sm", "4e", 0, 0, 0.1811], ["Al", "4e", 0, 0, 0.4065], ["O", "2b", 0, 0, 0.5], ["O", "4e", 0, 0, 0.2973], ["O", "8g", 0, 0.5, 0.103]], "relaxed_in": "r²SCAN", "starting_structure": "a calculated one from the Open Quantum Materials Database"}, "ground_state": {"method": "r²SCAN", "program": "our DFT code", "energy_above_hull_meV_per_atom": 0, "band_gap_eV": 4.08, "magnetic_order_without_4f_moments": "none"}, "notes_on_the_results": {"notes": ["With 2% less and more volume (steps of 0.02 in ln V), and the shape and atoms relaxed, the pressure changes by +3.93 and −3.61 GPa, which is a bulk modulus of 189 GPa. Each 1% of volume changes a by 0.33% and c by 0.34%.", "The r²SCAN gap changes by −28 meV when squeezed and by +24 meV when stretched, so dE/d ln V is 1.30 eV and dE/dP is −6.9 meV per GPa.", "The least direct gap changes by −31 meV when squeezed and by +26 meV when stretched, so its dE/d ln V is 1.41 eV and its dE/dP is −7.5 meV per GPa."]}, "run_times": {"this_property": ["Our DFT code, r²SCAN relaxation in a fixed cell, 5 runs (12 atoms, 288 k-points): from 6 s (2 steps) to 11 s (5 steps) on 16 vCPUs (AMD EPYC), summing to 43 s.", "Our DFT code, r²SCAN single point with band energies, 3 runs (12 atoms, 72 k-points, bands at 29 k-points): 8 to 10 s each on 4 vCPUs (AMD EPYC), summing to 27 s.", "Together these used 13 vCPU-minutes."]}}